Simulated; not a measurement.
{"reaction": "ZnMeF → ZnMe + F", "what": "Loss of F from fluoro(methyl)zinc as a radical, in the gas", "ligands": {"Me": "methyl"}, "about": "Each species is calculated as one uncharged molecule in vacuum, in its lowest form found, whatever its form in a real solid, liquid or vapour. Molecules are chosen to fill series, and some have never been made.", "series": ["Loss of F from MMeF as a radical, in the gas", "Loss of X from ZnMeX as a radical, in the gas", "Loss of F from ZnFZ as a radical, in the gas"], "method": {"program": "The DFT code, in Gaussian basis sets, with all electrons and scalar relativity (X2C).", "structures": "Shapes, conformers and spins were searched with the learned potential OrbMol-v2. The lowest few of each spin were then relaxed in PBE0-D3(BJ), which also gave the harmonic vibrations. That used x2c-TZVPPall on C and H, and the energies' basis on other atoms.", "energies": "Single points on those structures, each with a search for lower electronic states, in x2c-TZVPPall (quadruple zeta from K on) with added diffuse functions, and with no counterpoise correction. Open shells are unrestricted, and so is a singlet where that lowers it. Each species has the spin that is lowest in ωB97M-V, which is the main method. ωB97M(2) is a double hybrid.", "CCSD(T)": "On restricted Hartree–Fock orbitals, in x2c-TZVPPall, plus MP2's change on going to x2c-QZVPPall with added diffuse functions. Hf to Hg instead have cc-pwCVTZ-PP and cc-pwCVQZ-PP, with core potentials. The valence is correlated, with any shells just under it, and the rest is frozen. It isn't extrapolated to a complete basis.", "thermal_terms": "An ideal gas at 1 bar, of rigid rotors with PBE0-D3(BJ)'s unscaled harmonic vibrations. The entropy of modes under about 100 cm⁻¹ is damped by Grimme's formula. Only one conformer counts, so entropies and free energies of floppy molecules are rough. All the methods share these terms, and the spin–orbit shift.", "charges_and_bond_orders": "Intrinsic charges and spin populations come from the DFT code's own form of intrinsic atomic orbitals, and bond orders are Wiberg–Mayer indices in similar orbitals.", "spin_orbit_coupling": "Only degenerate radicals' first-order lowering is counted, from their PBE0 orbitals, or for a free atom from the DFT code's built-in PBE atom."}, "check_against_measurements": "On 36 measured main-group bond enthalpies (nearly all to H, halogens or alkyls, and none of them to Ga or In), ωB97M-V is off by a mean of 10 kJ/mol (3.1%), and passes the marks that were set beforehand. Its changes between like molecules are 18% off, and 40 of the 40 clear ones have the right sign. The other methods' mean errors are PBE0-D3(BJ) 4.7% on 39, r²SCAN-D4 5.4% on 39, ωB97M(2) 3.3%, CCSD(T) 3.3% on 38. Cases that the two ωB97M functionals were probably fitted to don't count for those.", "check_of_the_search": "Of 139 random reactions that were searched again, with 2.5 times the effort and other random starts, 0 of 263 species and 2 of 32 saddles came out over 4 kJ/mol lower. The largest fall in a barrier was 41 kJ/mol (13%). The reaction enthalpies moved by a mean of 0.1 kJ/mol (0.04%). That leaves out 1 whose repeat hadn't ended.", "products_less_reactants": {"enthalpy_at_298_K_kJ_per_mol": {"ωB97M-V": 537.2, "PBE0-D3(BJ)": 521.1, "r²SCAN-D4": 534.4, "ωB97M(2)": 538.7, "CCSD(T)": 545.6}, "agreement": "The 5 values agree on its sign. They span 24 kJ/mol, or 5% of ωB97M-V's.", "its_parts_kJ_per_mol": {"ωB97M-V electronic energy": 544.5, "spin–orbit shift": -1.7, "PBE0-D3(BJ) zero-point energy": -9.1, "heating to 298 K": 3.4}, "PBE0-D3(BJ)_entropy_at_298_K_J_per_mol_K": 135, "ωB97M-V_Gibbs_energy_at_1_bar_kJ_per_mol": {"298 K": 497, "500 K": 469, "700 K": 441}, "D3(BJ)_dispersion's_part_of_PBE0's_value_kJ_per_mol": 0.8}, "the_broken_bond_in_PBE0-D3(BJ)": {"ligand": "F", "distances_Å": {"Zn–F": 1.741}, "bond_order": 0.31, "relaxed_force_constant_N_per_m": 387, "ligand's_intrinsic_charge_e": -0.81, "ligand's_Bader_charge_e": -0.73, "electronic_energy_to_part_the_unrelaxed_fragments_kJ_per_mol": 534, "their_relaxation_afterwards_kJ_per_mol": {"the rest": -6, "the ligand": 0}}, "ceilings_on_the_rate": {"method": "A rough ceiling, as no path was searched: the equilibrium constant, times the rate at which the two products would rejoin if every collision of hard spheres 5 Å across did so, and at most kT/h. A barrier to rejoining, a change of spin or the need to line up makes the real rate lower, perhaps by powers of ten. It's the forward rate alone, in the high-pressure limit, so a small molecule at a reactor's pressure can be far slower, and a surface far faster. The rates aren't checked against measurements, and an error of 10 kJ/mol changes one 8-fold at 300 °C. The methods share their entropies, whose error can be tenfold too, and isn't in the spread.", "200 °C": {"log10_of_the_rate_per_s": {"ωB97M-V": -42.2, "PBE0-D3(BJ)": -40.4, "r²SCAN-D4": -41.9, "ωB97M(2)": -42.4, "CCSD(T)": -43.1}, "spread_across_methods_in_powers_of_ten": 2.7, "in_ωB97M-V": {"set_by": "the products' parting", "ΔH_kJ_per_mol": 538, "log10_of_the_prefactor_of_exp(−ΔH/RT)_per_s": 17.2}}, "300 °C": {"log10_of_the_rate_per_s": {"ωB97M-V": -31.9, "PBE0-D3(BJ)": -30.4, "r²SCAN-D4": -31.6, "ωB97M(2)": -32.0, "CCSD(T)": -32.6}, "spread_across_methods_in_powers_of_ten": 2.2, "in_ωB97M-V": {"set_by": "the products' parting", "ΔH_kJ_per_mol": 538, "log10_of_the_prefactor_of_exp(−ΔH/RT)_per_s": 17.2}}, "400 °C": {"log10_of_the_rate_per_s": {"ωB97M-V": -24.6, "PBE0-D3(BJ)": -23.4, "r²SCAN-D4": -24.4, "ωB97M(2)": -24.7, "CCSD(T)": -25.3}, "spread_across_methods_in_powers_of_ten": 1.9, "in_ωB97M-V": {"set_by": "the products' parting", "ΔH_kJ_per_mol": 538, "log10_of_the_prefactor_of_exp(−ΔH/RT)_per_s": 17.2}}}, "species": [{"species": "ZnMeF", "name": "fluoro(methyl)zinc", "formula": "CH3FZn", "spin": "singlet", "starts_relaxed": {"by the learned potential": 24, "by DFT, until clearly higher": 3}, "in_PBE0-D3(BJ)": {"bonds_to_the_centre": [{"ligand": "Me", "count": 1, "distances_Å": {"Zn–C": 1.899}, "bond_order": 0.71, "relaxed_force_constant_N_per_m": 249, "ligand's_intrinsic_charge_e": -0.5}, {"ligand": "F", "count": 1, "distances_Å": {"Zn–F": 1.741}, "bond_order": 0.31, "relaxed_force_constant_N_per_m": 387, "ligand's_intrinsic_charge_e": -0.81}], "angles_degrees": {"C–Zn–F": [180]}, "centre's_charge_e": {"intrinsic": 1.31, "Bader": 1.03}, "dipole_moment_D": 2.79, "highest_filled_level_eV": -8.87, "orbital_gap_eV": 8.11, "zero_point_energy_kJ_per_mol": 98.7, "entropy_at_298_K_J_per_mol_K": 278, "strongest_harmonic_infrared_bands_[cm⁻¹,km/mol]": [[152, 24], [707, 89], [732, 74], [3058, 6], [3149, 8]], "atoms_Å": "Zn 0.000 0.000 0.000; C -0.494 0.942 -1.572; H -1.550 1.215 -1.535; H -0.326 0.323 -2.454; H 0.097 1.853 -1.670; F 0.453 -0.864 1.442"}}, {"species": "ZnMe", "name": "methylzinc", "formula": "CH3Zn", "spin": "doublet", "⟨S²⟩_in_ωB97M-V": 0.756, "starts_relaxed": {"by the learned potential": 16, "by DFT, until clearly higher": 3}, "in_PBE0-D3(BJ)": {"bonds_to_the_centre": [{"ligand": "Me", "count": 1, "distances_Å": {"Zn–C": 2.005}, "bond_order": 0.64, "relaxed_force_constant_N_per_m": 138, "ligand's_intrinsic_charge_e": -0.57}], "centre's_charge_e": {"intrinsic": 0.57, "Bader": 0.32}, "centre's_intrinsic_spin_population": 0.57, "dipole_moment_D": 0.25, "highest_filled_level_eV": -5.12, "orbital_gap_eV": 2.98, "zero_point_energy_kJ_per_mol": 89.6, "entropy_at_298_K_J_per_mol_K": 254, "strongest_harmonic_infrared_bands_[cm⁻¹,km/mol]": [[452, 9], [1099, 5], [1432, 8], [3048, 14], [3156, 14]], "atoms_Å": "Zn 0.000 0.000 0.000; C -0.576 1.167 -1.526; H -1.552 1.592 -1.293; H -0.636 0.559 -2.429; H 0.159 1.962 -1.656"}}, {"species": "F", "name": "fluorine atom", "formula": "F", "smiles": "[F]", "spin": "doublet", "⟨S²⟩_in_ωB97M-V": 0.752}], "run_times": ["search over shapes, conformers and spins, with the learned potential OrbMol-v2, 2 runs (5 to 6 atoms): 18 to 26 s each on 4 vCPUs (AMD EPYC).", "PBE0-D3(BJ) relaxations and vibrations, in the DFT code, 3 runs (1 to 6 atoms): 4 to 60 s each on 4 vCPUs (AMD EPYC).", "single points in four functionals, with PBE0's charges and bond orders, in the DFT code, 3 runs (1 to 6 atoms): 3 to 32 s each on 4 vCPUs (AMD EPYC).", "CCSD(T) in a triple-zeta basis, and MP2 in a quadruple-zeta one, in the DFT code (6 atoms): 12 s on 8 vCPUs (AMD EPYC).", "CCSD(T) in a triple-zeta basis, and MP2 in a quadruple-zeta one, in the DFT code, 2 runs (1 to 5 atoms): 4 to 20 s each on 4 vCPUs (AMD EPYC).", "PBE0-D3(BJ) single points of the two unrelaxed fragments, in the DFT code (5 atoms): 6 s on 4 vCPUs (AMD EPYC)."]}